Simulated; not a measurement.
{"formula": "Dy3FeO6", "space_group": "Cmc2_1", "property": "electric field gradients and quadrupole couplings", "method": {"name": "r²SCAN+U (U = 2.5 eV on Fe)", "program": "our DFT code", "known_error": "In our tests on 74 crystals, none a known magnet or with a U, 83 quadrupole couplings lay typically 10% from the measured ones, but small ones can be far off, and in four salts with nearly degenerate d orbitals Fe's Mössbauer splittings were mostly 1.6 to 3 times too large."}, "notes": ["The gradients are for atoms at rest. Vzz is the tensor's principal value of largest size. A coupling is the size of eQVzz/h, for the isotope's tabulated quadrupole moment Q (Stone, IAEA, INDC(NDS)-0833, 2021). A site's number counts its element's sites in the structure's order.", "The gradients are those of the magnetic state, whose order, uneven filling of the orbitals or slight distortion can give a site a gradient or an asymmetry that the structure's symmetry forbids. Where it makes a site's atoms differ, the largest is given. An NQR line leaves out the hyperfine field of that order, which would split it.", "Any hyperfine field from the 4f moments of Dy is left out.", "The remaining notes are on the crystal's structure and ground state.", "Dy is calculated as trivalent, with its 4f electrons held in the core, so their moment and levels are left out. Its PAW file is pslibrary's, regenerated with an added f projector that was set by agreement with VASP.", "In our tests on oxides, the gap in r²SCAN with a U missed measured ones by 0.5 eV on average, and was about as often too wide as too narrow.", "r²SCAN+U can choose the wrong magnetic order, or give one to a crystal that really has none."], "caution": "Some of these results are doubtful; see the notes after them.", "structure": {"cell": {"a": 8.823, "b": 11.06, "c": 5.432}, "sites": [["Dy", "4a", 0, 0.1022, 0], ["Dy", "8b", 0.1927, 0.3948, 0.0478], ["Fe", "4a", 0, 0.3077, 0.5765], ["O", "4a", 0, 0.2831, 0.2336], ["O", "4a", 0, 0.4622, 0.7322], ["O", "8b", 0.1586, 0.2363, 0.7586], ["O", "8b", 0.1606, 0.0163, 0.2741]], "relaxed_in": "r²SCAN+U (U = 2.5 eV on Fe)", "starting_structure": "a calculated one from the Open Quantum Materials Database"}, "values": {"sites": {"Dy1": {"Vzz_1e21_V_per_m2": null}, "Dy2": {"Vzz_1e21_V_per_m2": null}, "Fe": {"Vzz_1e21_V_per_m2": -5.59, "asymmetry": 0.11}, "O1": {"Vzz_1e21_V_per_m2": 3.83, "asymmetry": 0.13, "Vzz_axis": "towards a neighbouring Fe", "isotope": "17O", "quadrupole_coupling_size_MHz": 2.37, "highest_NQR_line_MHz": 0.709}, "O2": {"Vzz_1e21_V_per_m2": 1.43, "asymmetry": 0.41, "Vzz_axis": "towards a neighbouring Fe", "isotope": "17O", "quadrupole_coupling_size_MHz": 0.883, "highest_NQR_line_MHz": 0.257}, "O3": {"Vzz_1e21_V_per_m2": 3.13, "asymmetry": 0.21, "Vzz_axis": "at 15° to its shortest bond (to Fe)", "isotope": "17O", "quadrupole_coupling_size_MHz": 1.94, "highest_NQR_line_MHz": 0.577}, "O4": {"Vzz_1e21_V_per_m2": -1.27, "asymmetry": 0.41, "Vzz_axis": "at 44° to its shortest bond (to Dy)", "isotope": "17O", "quadrupole_coupling_size_MHz": 0.789, "highest_NQR_line_MHz": 0.23}}}, "ground_state": {"method": "r²SCAN+U", "program": "our DFT code", "energy_above_hull_meV_per_atom": 15, "magnetic_order_without_4f_moments": "ferromagnetic"}, "notes_on_the_results": {"notes": ["In 10²¹ V/m², Vzz comes out as −2.77 (asymmetry 0.00) at Dy1 and −17.8 (asymmetry 0.80) at Dy2. That isn't given as a value, since the 4f electrons are frozen as a round shell, which leaves out their own gradient.", "By Löwdin's projections, O1's p orbital along the axis of Vzz holds 1.65 electrons, and the two across it 1.72 each on average; O2's p orbital along the axis of Vzz holds 1.68 electrons, and the two across it 1.70 each on average; O3's p orbital along the axis of Vzz holds 1.66 electrons, and the two across it 1.70 each on average. These counts move charge from anions to cations, so they compare only between sites with like neighbours, and to about 0.03 electron. In our tests an imbalance of under 0.2 electron followed the gradient poorly."]}, "run_times": {"this_property": ["Our DFT code, r²SCAN+U single point with electric field gradients (20 atoms, 192 k-points, spin-polarised): 23 s on 16 vCPUs (AMD EPYC).", "Our DFT code, r²SCAN+U single point (20 atoms, 192 k-points, spin-polarised): 29 s on 16 vCPUs (AMD EPYC).", "Together these used 14 vCPU-minutes."]}}